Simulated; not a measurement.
{"series": "on α-cristobalite SiO₂(101) with 4.9 single silanols per nm²: first MMe₃ binds at O–H and loses Me as CH₄; and in this step MeNH₂ replaces the grafted group's Me with NHMe, releasing CH₄", "what_changes": "the central atom M", "about": "These values are gathered from the members' own records, and the series may have further members that aren't given here. A pair of members is compared in the methods that have both. The methods disagree on it if two put it in opposite orders, each by more than any stated margin, and it's otherwise too close to tell if one is within that margin. Signs are counted likewise. A percentage is null where the mean size is within the margin. Agreement between methods doesn't show that they're right.", "quantities": [{"quantity": "the barrier from the lowest earlier minimum on the surface to the saddle, in eV", "methods_and_checks": ["Plane-wave PAW DFT on slabs in VASP 6.6.1, with no zero-point terms. A learned potential proposed the structures, r²SCAN+rVV10 converged them, and any other method is a single point on those. This sort of step missed our check against measurements. Against 4 measured apparent activation energies, of silanes with silica's OH and of water with Al–CH₃, with zero-point terms added, r²SCAN+rVV10 was off by 0.27 eV on average (31% of their mean size), and too low in 2. On the same structures the error was 0.26 eV (30%) in HSE06-D3(BJ), 0.28 eV (33%) in rev-vdW-DF2, 0.48 eV (56%) in RPBE. Of 5 differences over 0.3 eV between those cases, r²SCAN+rVV10 had the right sign in 3, and was off by 0.45 eV (55%) on average. One reference was measured in supercritical CO₂, and one is our slope through two measured rates. No barrier of a metal precursor, or on a nitride, was checked. As a rough test of energies, one molecule's ligand exchanges in r²SCAN+rVV10 released this share of a whole cycle's measured heat, which includes the film's condensation: 72% for Al₂O₃. These checks, and any counts of repeated searches, are from calculations in our DFT code, another code. On our DFT code's structures for 81 cases, VASP's barriers and energies differed from that code's by a mean 0.016 eV in r²SCAN+rVV10 (1.4% of their mean size), by 0.009 eV or less in HSE06-D3(BJ) and RPBE (under 1%), and by 0.031 eV in rev-vdW-DF2 (3%). In the 38 quickest of 64 cases that were repeated whole, r²SCAN+rVV10's values differed by a median 0.013 eV (1%). But three of those searches ended with another path or site, and had values up to fourfold, or 1.5 eV, apart. RPBE has no dispersion term, so can put a state that dispersion binds, as it does a large adsorbed molecule, far too high. The methods' agreement is therefore also counted without it. A value “on a cluster” is a hybrid's on the slab, corrected to the named method on a cluster that is cut from it, and so isn't independent of that hybrid's."], "members": [{"member": "Al", "note": "Its own record lists a doubt.", "r²SCAN+rVV10": 0.85, "HSE06-D3(BJ)": 0.99, "rev-vdW-DF2": 0.84, "RPBE": 1.06, "ωB97M-V on a cluster": 1.08}, {"member": "Ga", "r²SCAN+rVV10": 1.29, "CCSD(T) on a cluster": 1.53, "HSE06-D3(BJ)": 1.35, "rev-vdW-DF2": 1.27, "RPBE": 1.31, "ωB97M-V on a cluster": 1.49}, {"member": "In", "r²SCAN+rVV10": 1.13, "CCSD(T) on a cluster": 1.4, "HSE06-D3(BJ)": 1.29, "rev-vdW-DF2": 1.17, "RPBE": 1.26, "ωB97M-V on a cluster": 1.34}], "agreement": {"margin": 0.03, "all methods but RPBE and ωB97M-V on a cluster and CCSD(T) on a cluster": {"on_each_member's_sign": {"agree": 3, "disagree": 0}, "on_each_pair's_order": {"agree": 3, "disagree": 0}}, "all methods": {"on_each_member's_sign": {"agree": 3, "disagree": 0}, "on_each_pair's_order": {"agree": 3, "disagree": 0}}, "HSE06-D3(BJ) against r²SCAN+rVV10": {"on_each_member's_sign": {"agree": 3, "disagree": 0}, "on_each_pair's_order": {"agree": 3, "disagree": 0}, "mean_difference": 0.12, "mean_absolute_difference_as_percent_of_the_mean_size": 11.0, "mean_absolute_difference_in_changes_between_members_as_percent_of_their_mean_size": 22.7}, "rev-vdW-DF2 against r²SCAN+rVV10": {"on_each_member's_sign": {"agree": 3, "disagree": 0}, "on_each_pair's_order": {"agree": 3, "disagree": 0}, "mean_difference": 0.00333, "mean_absolute_difference_as_percent_of_the_mean_size": 2.1, "mean_absolute_difference_in_changes_between_members_as_percent_of_their_mean_size": 13.6}, "RPBE against r²SCAN+rVV10": {"on_each_member's_sign": {"agree": 3, "disagree": 0}, "on_each_pair's_order": {"agree": 3, "disagree": 0}, "mean_difference": 0.12, "mean_absolute_difference_as_percent_of_the_mean_size": 11.0, "mean_absolute_difference_in_changes_between_members_as_percent_of_their_mean_size": 43.2}, "ωB97M-V on a cluster against r²SCAN+rVV10": {"on_each_member's_sign": {"agree": 3, "disagree": 0}, "on_each_pair's_order": {"agree": 3, "disagree": 0}, "mean_difference": 0.213, "mean_absolute_difference_as_percent_of_the_mean_size": 19.6, "mean_absolute_difference_in_changes_between_members_as_percent_of_their_mean_size": 6.8}, "CCSD(T) on a cluster against r²SCAN+rVV10": {"on_each_member's_sign": {"agree": 2, "disagree": 0}, "on_each_pair's_order": {"agree": 1, "disagree": 0}, "mean_difference": 0.255, "mean_absolute_difference_as_percent_of_the_mean_size": 21.1, "mean_absolute_difference_in_changes_between_members_as_percent_of_their_mean_size": 18.8}}}, {"quantity": "the largest rise on the whole way from the reactants to the products, any desorption included, in eV", "methods_and_checks": ["Plane-wave PAW DFT on slabs in VASP 6.6.1, with no zero-point terms. A learned potential proposed the structures, r²SCAN+rVV10 converged them, and any other method is a single point on those. This sort of step missed our check against measurements. Against 4 measured apparent activation energies, of silanes with silica's OH and of water with Al–CH₃, with zero-point terms added, r²SCAN+rVV10 was off by 0.27 eV on average (31% of their mean size), and too low in 2. On the same structures the error was 0.26 eV (30%) in HSE06-D3(BJ), 0.28 eV (33%) in rev-vdW-DF2, 0.48 eV (56%) in RPBE. Of 5 differences over 0.3 eV between those cases, r²SCAN+rVV10 had the right sign in 3, and was off by 0.45 eV (55%) on average. One reference was measured in supercritical CO₂, and one is our slope through two measured rates. No barrier of a metal precursor, or on a nitride, was checked. As a rough test of energies, one molecule's ligand exchanges in r²SCAN+rVV10 released this share of a whole cycle's measured heat, which includes the film's condensation: 72% for Al₂O₃. These checks, and any counts of repeated searches, are from calculations in our DFT code, another code. On our DFT code's structures for 81 cases, VASP's barriers and energies differed from that code's by a mean 0.016 eV in r²SCAN+rVV10 (1.4% of their mean size), by 0.009 eV or less in HSE06-D3(BJ) and RPBE (under 1%), and by 0.031 eV in rev-vdW-DF2 (3%). In the 38 quickest of 64 cases that were repeated whole, r²SCAN+rVV10's values differed by a median 0.013 eV (1%). But three of those searches ended with another path or site, and had values up to fourfold, or 1.5 eV, apart. RPBE has no dispersion term, so can put a state that dispersion binds, as it does a large adsorbed molecule, far too high. The methods' agreement is therefore also counted without it. A value “on a cluster” is a hybrid's on the slab, corrected to the named method on a cluster that is cut from it, and so isn't independent of that hybrid's."], "members": [{"member": "Al", "note": "Its own record lists a doubt.", "r²SCAN+rVV10": 0.85, "HSE06-D3(BJ)": 0.99, "rev-vdW-DF2": 0.84, "RPBE": 1.06, "ωB97M-V on a cluster": 1.08}, {"member": "Ga", "r²SCAN+rVV10": 1.29, "CCSD(T) on a cluster": 1.53, "HSE06-D3(BJ)": 1.35, "rev-vdW-DF2": 1.27, "RPBE": 1.31, "ωB97M-V on a cluster": 1.49}, {"member": "In", "r²SCAN+rVV10": 1.13, "CCSD(T) on a cluster": 1.4, "HSE06-D3(BJ)": 1.29, "rev-vdW-DF2": 1.17, "RPBE": 1.26, "ωB97M-V on a cluster": 1.34}], "agreement": {"margin": 0.03, "all methods but RPBE and ωB97M-V on a cluster and CCSD(T) on a cluster": {"on_each_member's_sign": {"agree": 3, "disagree": 0}, "on_each_pair's_order": {"agree": 3, "disagree": 0}}, "all methods": {"on_each_member's_sign": {"agree": 3, "disagree": 0}, "on_each_pair's_order": {"agree": 3, "disagree": 0}}, "HSE06-D3(BJ) against r²SCAN+rVV10": {"on_each_member's_sign": {"agree": 3, "disagree": 0}, "on_each_pair's_order": {"agree": 3, "disagree": 0}, "mean_difference": 0.12, "mean_absolute_difference_as_percent_of_the_mean_size": 11.0, "mean_absolute_difference_in_changes_between_members_as_percent_of_their_mean_size": 22.7}, "rev-vdW-DF2 against r²SCAN+rVV10": {"on_each_member's_sign": {"agree": 3, "disagree": 0}, "on_each_pair's_order": {"agree": 3, "disagree": 0}, "mean_difference": 0.00333, "mean_absolute_difference_as_percent_of_the_mean_size": 2.1, "mean_absolute_difference_in_changes_between_members_as_percent_of_their_mean_size": 13.6}, "RPBE against r²SCAN+rVV10": {"on_each_member's_sign": {"agree": 3, "disagree": 0}, "on_each_pair's_order": {"agree": 3, "disagree": 0}, "mean_difference": 0.12, "mean_absolute_difference_as_percent_of_the_mean_size": 11.0, "mean_absolute_difference_in_changes_between_members_as_percent_of_their_mean_size": 43.2}, "ωB97M-V on a cluster against r²SCAN+rVV10": {"on_each_member's_sign": {"agree": 3, "disagree": 0}, "on_each_pair's_order": {"agree": 3, "disagree": 0}, "mean_difference": 0.213, "mean_absolute_difference_as_percent_of_the_mean_size": 19.6, "mean_absolute_difference_in_changes_between_members_as_percent_of_their_mean_size": 6.8}, "CCSD(T) on a cluster against r²SCAN+rVV10": {"on_each_member's_sign": {"agree": 2, "disagree": 0}, "on_each_pair's_order": {"agree": 1, "disagree": 0}, "mean_difference": 0.255, "mean_absolute_difference_as_percent_of_the_mean_size": 21.1, "mean_absolute_difference_in_changes_between_members_as_percent_of_their_mean_size": 18.8}}}, {"quantity": "the saddle's energy from the gas, in eV", "methods_and_checks": ["Plane-wave PAW DFT on slabs in VASP 6.6.1, with no zero-point terms. A learned potential proposed the structures, r²SCAN+rVV10 converged them, and any other method is a single point on those. This sort of step missed our check against measurements. Against 4 measured apparent activation energies, of silanes with silica's OH and of water with Al–CH₃, with zero-point terms added, r²SCAN+rVV10 was off by 0.27 eV on average (31% of their mean size), and too low in 2. On the same structures the error was 0.26 eV (30%) in HSE06-D3(BJ), 0.28 eV (33%) in rev-vdW-DF2, 0.48 eV (56%) in RPBE. Of 5 differences over 0.3 eV between those cases, r²SCAN+rVV10 had the right sign in 3, and was off by 0.45 eV (55%) on average. One reference was measured in supercritical CO₂, and one is our slope through two measured rates. No barrier of a metal precursor, or on a nitride, was checked. As a rough test of energies, one molecule's ligand exchanges in r²SCAN+rVV10 released this share of a whole cycle's measured heat, which includes the film's condensation: 72% for Al₂O₃. These checks, and any counts of repeated searches, are from calculations in our DFT code, another code. On our DFT code's structures for 81 cases, VASP's barriers and energies differed from that code's by a mean 0.016 eV in r²SCAN+rVV10 (1.4% of their mean size), by 0.009 eV or less in HSE06-D3(BJ) and RPBE (under 1%), and by 0.031 eV in rev-vdW-DF2 (3%). In the 38 quickest of 64 cases that were repeated whole, r²SCAN+rVV10's values differed by a median 0.013 eV (1%). But three of those searches ended with another path or site, and had values up to fourfold, or 1.5 eV, apart. RPBE has no dispersion term, so can put a state that dispersion binds, as it does a large adsorbed molecule, far too high. The methods' agreement is therefore also counted without it. A value “on a cluster” is a hybrid's on the slab, corrected to the named method on a cluster that is cut from it, and so isn't independent of that hybrid's."], "members": [{"member": "Al", "note": "Its own record lists a doubt.", "r²SCAN+rVV10": -0.3, "HSE06-D3(BJ)": -0.2, "rev-vdW-DF2": -0.29, "RPBE": 0.22, "ωB97M-V on a cluster": -0.06}, {"member": "Ga", "r²SCAN+rVV10": 0.09, "CCSD(T) on a cluster": 0.3, "HSE06-D3(BJ)": 0.13, "rev-vdW-DF2": 0.13, "RPBE": 0.57, "ωB97M-V on a cluster": 0.3}, {"member": "In", "r²SCAN+rVV10": 0.08, "CCSD(T) on a cluster": 0.34, "HSE06-D3(BJ)": 0.22, "rev-vdW-DF2": 0.18, "RPBE": 0.65, "ωB97M-V on a cluster": 0.3}], "agreement": {"margin": 0.03, "all methods but RPBE and ωB97M-V on a cluster and CCSD(T) on a cluster": {"on_each_member's_sign": {"agree": 3, "disagree": 0}, "on_each_pair's_order": {"agree": 2, "disagree": 0, "too_close_to_tell": 1}}, "all methods": {"on_each_member's_sign": {"agree": 2, "disagree": 1}, "on_each_pair's_order": {"agree": 2, "disagree": 0, "too_close_to_tell": 1}}, "HSE06-D3(BJ) against r²SCAN+rVV10": {"on_each_member's_sign": {"agree": 3, "disagree": 0}, "on_each_pair's_order": {"agree": 2, "disagree": 0, "too_close_to_tell": 1}, "mean_difference": 0.0933, "mean_absolute_difference_as_percent_of_the_mean_size": 59.6, "mean_absolute_difference_in_changes_between_members_as_percent_of_their_mean_size": 25.6}, "rev-vdW-DF2 against r²SCAN+rVV10": {"on_each_member's_sign": {"agree": 3, "disagree": 0}, "on_each_pair's_order": {"agree": 2, "disagree": 0, "too_close_to_tell": 1}, "mean_difference": 0.05, "mean_absolute_difference_as_percent_of_the_mean_size": 31.9, "mean_absolute_difference_in_changes_between_members_as_percent_of_their_mean_size": 23.1}, "RPBE against r²SCAN+rVV10": {"on_each_member's_sign": {"agree": 2, "disagree": 1}, "on_each_pair's_order": {"agree": 2, "disagree": 0, "too_close_to_tell": 1}, "mean_difference": 0.523, "mean_absolute_difference_as_percent_of_the_mean_size": 334.0, "mean_absolute_difference_in_changes_between_members_as_percent_of_their_mean_size": 23.1}, "ωB97M-V on a cluster against r²SCAN+rVV10": {"on_each_member's_sign": {"agree": 3, "disagree": 0}, "on_each_pair's_order": {"agree": 2, "disagree": 0, "too_close_to_tell": 1}, "mean_difference": 0.223, "mean_absolute_difference_as_percent_of_the_mean_size": 142.6, "mean_absolute_difference_in_changes_between_members_as_percent_of_their_mean_size": 7.7}, "CCSD(T) on a cluster against r²SCAN+rVV10": {"on_each_member's_sign": {"agree": 2, "disagree": 0}, "on_each_pair's_order": {"agree": 0, "disagree": 0, "too_close_to_tell": 1}, "mean_difference": 0.235, "mean_absolute_difference_as_percent_of_the_mean_size": 276.5, "mean_absolute_difference_in_changes_between_members_as_percent_of_their_mean_size": null}}}, {"quantity": "the adsorption energy, in eV", "methods_and_checks": ["Plane-wave PAW DFT on slabs in VASP 6.6.1, with no zero-point terms. A learned potential proposed the structures, r²SCAN+rVV10 converged them, and any other method is a single point on those. This sort of step missed our check against measurements. Against 4 measured apparent activation energies, of silanes with silica's OH and of water with Al–CH₃, with zero-point terms added, r²SCAN+rVV10 was off by 0.27 eV on average (31% of their mean size), and too low in 2. On the same structures the error was 0.26 eV (30%) in HSE06-D3(BJ), 0.28 eV (33%) in rev-vdW-DF2, 0.48 eV (56%) in RPBE. Of 5 differences over 0.3 eV between those cases, r²SCAN+rVV10 had the right sign in 3, and was off by 0.45 eV (55%) on average. One reference was measured in supercritical CO₂, and one is our slope through two measured rates. No barrier of a metal precursor, or on a nitride, was checked. As a rough test of energies, one molecule's ligand exchanges in r²SCAN+rVV10 released this share of a whole cycle's measured heat, which includes the film's condensation: 72% for Al₂O₃. These checks, and any counts of repeated searches, are from calculations in our DFT code, another code. On our DFT code's structures for 81 cases, VASP's barriers and energies differed from that code's by a mean 0.016 eV in r²SCAN+rVV10 (1.4% of their mean size), by 0.009 eV or less in HSE06-D3(BJ) and RPBE (under 1%), and by 0.031 eV in rev-vdW-DF2 (3%). In the 38 quickest of 64 cases that were repeated whole, r²SCAN+rVV10's values differed by a median 0.013 eV (1%). But three of those searches ended with another path or site, and had values up to fourfold, or 1.5 eV, apart. RPBE has no dispersion term, so can put a state that dispersion binds, as it does a large adsorbed molecule, far too high. The methods' agreement is therefore also counted without it. A value “on a cluster” is a hybrid's on the slab, corrected to the named method on a cluster that is cut from it, and so isn't independent of that hybrid's."], "members": [{"member": "Al", "note": "Its own record lists a doubt. In its adsorbed state a bond of the surface's own has already changed.", "r²SCAN+rVV10": -1.16, "HSE06-D3(BJ)": -1.19, "rev-vdW-DF2": -1.14, "RPBE": -0.85, "ωB97M-V on a cluster": -1.14}, {"member": "Ga", "note": "In its adsorbed state a bond of the surface's own has already changed.", "r²SCAN+rVV10": -1.2, "CCSD(T) on a cluster": -1.23, "HSE06-D3(BJ)": -1.22, "rev-vdW-DF2": -1.14, "RPBE": -0.74, "ωB97M-V on a cluster": -1.18}, {"member": "In", "note": "In its adsorbed state a bond of the surface's own has already changed.", "r²SCAN+rVV10": -1.05, "CCSD(T) on a cluster": -1.07, "HSE06-D3(BJ)": -1.07, "rev-vdW-DF2": -0.99, "RPBE": -0.61, "ωB97M-V on a cluster": -1.04}], "agreement": {"margin": 0.03, "all methods but RPBE and ωB97M-V on a cluster and CCSD(T) on a cluster": {"on_each_member's_sign": {"agree": 3, "disagree": 0}, "on_each_pair's_order": {"agree": 2, "disagree": 0, "too_close_to_tell": 1}}, "all methods": {"on_each_member's_sign": {"agree": 3, "disagree": 0}, "on_each_pair's_order": {"agree": 2, "disagree": 1}}, "HSE06-D3(BJ) against r²SCAN+rVV10": {"on_each_member's_sign": {"agree": 3, "disagree": 0}, "on_each_pair's_order": {"agree": 2, "disagree": 0, "too_close_to_tell": 1}, "mean_difference": -0.0233, "mean_absolute_difference_as_percent_of_the_mean_size": 2.1, "mean_absolute_difference_in_changes_between_members_as_percent_of_their_mean_size": 6.7}, "rev-vdW-DF2 against r²SCAN+rVV10": {"on_each_member's_sign": {"agree": 3, "disagree": 0}, "on_each_pair's_order": {"agree": 2, "disagree": 0, "too_close_to_tell": 1}, "mean_difference": 0.0467, "mean_absolute_difference_as_percent_of_the_mean_size": 4.1, "mean_absolute_difference_in_changes_between_members_as_percent_of_their_mean_size": 26.7}, "RPBE against r²SCAN+rVV10": {"on_each_member's_sign": {"agree": 3, "disagree": 0}, "on_each_pair's_order": {"agree": 2, "disagree": 1}, "mean_difference": 0.403, "mean_absolute_difference_as_percent_of_the_mean_size": 35.5, "mean_absolute_difference_in_changes_between_members_as_percent_of_their_mean_size": 100.0}, "ωB97M-V on a cluster against r²SCAN+rVV10": {"on_each_member's_sign": {"agree": 3, "disagree": 0}, "on_each_pair's_order": {"agree": 3, "disagree": 0}, "mean_difference": 0.0167, "mean_absolute_difference_as_percent_of_the_mean_size": 1.5, "mean_absolute_difference_in_changes_between_members_as_percent_of_their_mean_size": 6.7}, "CCSD(T) on a cluster against r²SCAN+rVV10": {"on_each_member's_sign": {"agree": 2, "disagree": 0}, "on_each_pair's_order": {"agree": 1, "disagree": 0}, "mean_difference": -0.025, "mean_absolute_difference_as_percent_of_the_mean_size": 2.2, "mean_absolute_difference_in_changes_between_members_as_percent_of_their_mean_size": 6.7}}}, {"quantity": "the reaction energy, in eV", "methods_and_checks": ["Plane-wave PAW DFT on slabs in VASP 6.6.1, with no zero-point terms. A learned potential proposed the structures, r²SCAN+rVV10 converged them, and any other method is a single point on those. This sort of step missed our check against measurements. Against 4 measured apparent activation energies, of silanes with silica's OH and of water with Al–CH₃, with zero-point terms added, r²SCAN+rVV10 was off by 0.27 eV on average (31% of their mean size), and too low in 2. On the same structures the error was 0.26 eV (30%) in HSE06-D3(BJ), 0.28 eV (33%) in rev-vdW-DF2, 0.48 eV (56%) in RPBE. Of 5 differences over 0.3 eV between those cases, r²SCAN+rVV10 had the right sign in 3, and was off by 0.45 eV (55%) on average. One reference was measured in supercritical CO₂, and one is our slope through two measured rates. No barrier of a metal precursor, or on a nitride, was checked. As a rough test of energies, one molecule's ligand exchanges in r²SCAN+rVV10 released this share of a whole cycle's measured heat, which includes the film's condensation: 72% for Al₂O₃. These checks, and any counts of repeated searches, are from calculations in our DFT code, another code. On our DFT code's structures for 81 cases, VASP's barriers and energies differed from that code's by a mean 0.016 eV in r²SCAN+rVV10 (1.4% of their mean size), by 0.009 eV or less in HSE06-D3(BJ) and RPBE (under 1%), and by 0.031 eV in rev-vdW-DF2 (3%). In the 38 quickest of 64 cases that were repeated whole, r²SCAN+rVV10's values differed by a median 0.013 eV (1%). But three of those searches ended with another path or site, and had values up to fourfold, or 1.5 eV, apart. RPBE has no dispersion term, so can put a state that dispersion binds, as it does a large adsorbed molecule, far too high. The methods' agreement is therefore also counted without it. A value “on a cluster” is a hybrid's on the slab, corrected to the named method on a cluster that is cut from it, and so isn't independent of that hybrid's."], "members": [{"member": "Al", "note": "Its own record lists a doubt.", "r²SCAN+rVV10": -1.27, "HSE06-D3(BJ)": -1.18, "rev-vdW-DF2": -1.27, "RPBE": -1.01}, {"member": "Ga", "r²SCAN+rVV10": -0.81, "HSE06-D3(BJ)": -0.76, "rev-vdW-DF2": -0.79, "RPBE": -0.58}, {"member": "In", "r²SCAN+rVV10": -0.68, "HSE06-D3(BJ)": -0.59, "rev-vdW-DF2": -0.62, "RPBE": -0.42}], "agreement": {"margin": 0.03, "all methods but RPBE": {"on_each_member's_sign": {"agree": 3, "disagree": 0}, "on_each_pair's_order": {"agree": 3, "disagree": 0}}, "all methods": {"on_each_member's_sign": {"agree": 3, "disagree": 0}, "on_each_pair's_order": {"agree": 3, "disagree": 0}}, "HSE06-D3(BJ) against r²SCAN+rVV10": {"on_each_member's_sign": {"agree": 3, "disagree": 0}, "on_each_pair's_order": {"agree": 3, "disagree": 0}, "mean_difference": 0.0767, "mean_absolute_difference_as_percent_of_the_mean_size": 8.3, "mean_absolute_difference_in_changes_between_members_as_percent_of_their_mean_size": 6.8}, "rev-vdW-DF2 against r²SCAN+rVV10": {"on_each_member's_sign": {"agree": 3, "disagree": 0}, "on_each_pair's_order": {"agree": 3, "disagree": 0}, "mean_difference": 0.0267, "mean_absolute_difference_as_percent_of_the_mean_size": 2.9, "mean_absolute_difference_in_changes_between_members_as_percent_of_their_mean_size": 10.2}, "RPBE against r²SCAN+rVV10": {"on_each_member's_sign": {"agree": 3, "disagree": 0}, "on_each_pair's_order": {"agree": 3, "disagree": 0}, "mean_difference": 0.25, "mean_absolute_difference_as_percent_of_the_mean_size": 27.2, "mean_absolute_difference_in_changes_between_members_as_percent_of_their_mean_size": 5.1}}}]}